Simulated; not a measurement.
{"formula": "RbKZnSn", "space_group": "P2_1/m", "property": "Bader charges", "method": {"name": "r²SCAN, with Bader's analysis of the density", "program": "our DFT code", "known_error": "In our tests on over 100 crystals, our DFT code's and VASP's mean charges of an element differed by 0.01 e in the median, and by about 0.3 e at most, in perchlorates, where our DFT code's match a calculation with all the electrons."}, "notes": ["A Bader charge is not an oxidation state: in a salt it's usually smaller, and in an alloy it also counts how the atoms share the space.", "Our own script averages the atoms' charges, and gives any maximum of the density on a bond between two like atoms of a non-metal or metalloid to those atoms.", "The values leave out spin–orbit coupling."], "values": {"mean_charges_e": {"Rb": 0.71, "K": 0.73, "Zn": -0.26, "Sn": -1.18}, "mean_basin_volumes_Å3": {"Rb": 33.5, "K": 26.2, "Zn": 32.8, "Sn": 57.0}}, "structure": {"cell": {"a": 6.682, "b": 6.474, "c": 7.239, "beta": 107.27}, "sites": [["Rb", "2e", 0.4608, 0.25, 0.8252], ["K", "2e", 0.8074, 0.25, 0.4991], ["Zn", "2a", 0, 0, 0], ["Sn", "2e", 0.2255, 0.25, 0.2565]], "relaxed_in": "r²SCAN", "starting_structure": "a calculated one from the Open Quantum Materials Database"}, "ground_state": {"method": "r²SCAN", "program": "our DFT code", "energy_above_hull_meV_per_atom": 0, "magnetic_order": "none"}, "notes_on_the_results": {"notes": ["The remaining notes are on the crystal's structure and ground state.", "At its size, the gap in r²SCAN is typically 20 to 40% too narrow, by our tests, and can be under half the real one."]}, "run_times": {"this_property": ["Our DFT code, r²SCAN single point with Bader charges (8 atoms, 150 k-points): 33 s on 4 vCPUs (Intel Xeon)."]}}